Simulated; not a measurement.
{"formula": "BaY2O4", "space_group": "Pnma", "property": "point defect", "of": {"defect": "K on Ba's site"}, "method": {"name": "HSE06 supercell at one k-point, with the atoms relaxed from where r²SCAN left them after a search in PBEsol, and corrected for its size, with r²SCAN's changes of energy in a larger supercell of 168 atoms", "program": "VASP 6.6.1, with our DFT code for the band gap and the permittivities, and pydefect 0.10.1 for the correction", "known_error": "Only two deep acceptors' levels were checked, which were 0.06 and 0.13 eV deeper than measured; it binds localised holes less deeply than our study in r²SCAN, by up to 2 eV in the widest gaps; those tests had no larger supercell and no relaxation in the hybrid."}, "notes": ["Charges from +1 to −1 were calculated, in a supercell of 84 atoms whose images lie 10.4 Å apart. There, at one mean-value k-point, away from Γ, VASP relaxed 25 defect structures with PBEsol, and then, with r²SCAN, the best at each charge that the defect held. A relaxation stops, often at its first step in the second functional, once it is predicted to gain under 4 meV more in the first or 8 meV in the second, and that gain is counted. One that runs out of steps may have up to 50 meV left. The size correction (after Kumagai and Oba) uses a static permittivity of 17.5 to 18.7 by axis.", "This K has no valence electron left to give once the defect's charge is −1, so at +1 the further holes are on the host's atoms. Only the nearest neighbours are listed, so longer bonds may be left out.", "The remaining notes are on the crystal's structure and ground state.", "The gap in r²SCAN is typically 20 to 30% too narrow, by our tests."], "caution": "Some of these results are doubtful; see the notes after them.", "structure": {"cell": {"a": 10.412, "b": 3.455, "c": 12.127}, "sites": [["Ba", "4c", 0.2468, 0.25, 0.1491], ["Y", "4c", 0.0735, 0.25, 0.3889], ["Y", "4c", 0.078, 0.25, 0.8911], ["O", "4c", 0.0709, 0.25, 0.5742], ["O", "4c", 0.2906, 0.25, 0.8405], ["O", "4c", 0.384, 0.25, 0.5183], ["O", "4c", 0.4813, 0.25, 0.283]], "relaxed_in": "r²SCAN", "starting_structure": "a calculated one from the Materials Project"}, "values": {"host_band_gap_eV": 4.85, "stable_charges": [1, -1], "transition_levels": [{"charges": "+1/-1", "above_valence_band_eV": 0.62, "below_conduction_band_eV": 4.22}]}, "ground_state": {"method": "r²SCAN", "program": "our DFT code", "energy_above_hull_meV_per_atom": 0, "magnetic_order": "none"}, "notes_on_the_results": {"notes": ["VASP then relaxed the perfect cell and three of the defect's structures in HSE06, on the same lattice. The perfect cell's atoms moved by up to 0.01 Å, which gained 0.02 eV, and the defect's structures were given the same moves beforehand. The valence-band top is the perfect cell's highest level, moved by r²SCAN's step from its k-point to the true top. The gap of 4.85 eV is HSE06's by our DFT code on r²SCAN's structure, plus the 0.01 eV by which relaxing widened it at the cell's k-point.", "With r²SCAN, VASP also relaxed the states that are stable or nearly so in a larger supercell, of 168 atoms whose images lie 14.7 Å apart, and corrected them likewise. That changed their energies by −0.07 eV at +1, −0.03 eV at 0 and −0.03 eV at −1. HSE06 wasn't run in that cell, and its energies at those charges are given the same changes.", "As the Fermi level rises through the gap, the defect's charge goes from +1 to −1. (+1/−1) lies 0.62 eV above the valence-band top and 4.22 eV below the conduction-band bottom. It takes more than one electron at once (negative U), and there the charge 0 lies 0.17 eV higher.", "Counting from the valence-band top, the study from r²SCAN's energies, in HSE06's gap of 4.84 eV on r²SCAN's structure, has (+1/0) unsettled at 0.28 eV; (0/−1) at 0.75 eV. That study's energy at a charge of 0 isn't plain r²SCAN's, whose self-interaction tends to spread a carrier. The trapped hole's energy is taken from its orbital, as calculated in the same structure without that carrier.", "At a charge of −1, it has 8 O at 2.78 to 3.02 Å, 2 Y at 3.36 Å and 2 Ba at 3.38 Å, where Ba had 8 O at 2.71 to 2.94 Å, 2 Y at 3.43 Å and 2 Ba at 3.46 Å. At a charge of +1, it has 8 O at 2.51 to 2.97 Å, where Ba had 8 O at 2.71 to 2.94 Å, and one O atom has moved 1.5 Å off its site, and two O have formed a bond of 1.49 Å.", "The defect's own relaxation in HSE06 gained 0.04 eV at +1, 0.01 eV at 0 and 0.01 eV at −1. With self-interaction taken out, the study in r²SCAN traps a hole 0.75 eV from the valence-band top, at a charge of 0. Methods can differ by half an eV or more on such a carrier, even on one structure.", "The following capture's numbers are only for information, and aren't settled, since one of its two states isn't counted as stable. At a charge of 0 the defect can capture an electron from the conduction-band bottom, which frees 4.40 eV. The atoms then move, by 3.3 amu^½ Å in mass-weighted distance, and give 1.38 eV to phonons, so the emission peaks at 3.02 eV. Of that relaxation, 0.27 eV is the correction for the cell's size, mostly for the ions' polarisation beyond it. The motion and its forces are only those within the cell. By the forces that set off that motion, the phonons' mean energy is 48 meV, and so the Huang–Rhys factor is 29. That makes the band 0.60 eV wide at half its height in the cold, and 0.71 eV at 300 K. The two states' parabolas cross 1.7 eV up, which is the classical barrier to capture without light. Any error in HSE06's gap passes into these energies. This capture is at the level (0/−1), 0.45 eV above the valence-band top and 4.40 eV below the conduction-band bottom. That isn't among the levels above, since the state at a charge of 0 misses being stable by 0.17 eV where it comes nearest. In that state, with one unpaired electron and 89% of the atoms' spin on two O, it has 8 O at 2.76 to 2.99 Å, 1 Ba at 3.36 Å and 1 Y at 3.36 Å, where Ba had 8 O at 2.71 to 2.94 Å, 1 Y at 3.43 Å and 1 Ba at 3.46 Å.", "HSE06 often makes so wide a gap too narrow, by a few tenths of an eV or, in the widest, by over 2 eV, so levels may lie further from one edge or both than is given, and one just inside the true gap may be missed.", "The remaining notes are on the crystal's structure and ground state.", "Learned potentials relaxed some other structures of this formula and put them higher, and DFT didn't calculate them, so one may still be lower."]}, "run_times": {"this_property": ["Our DFT code, r²SCAN single point (28 atoms, 24 k-points): 22 s on 4 vCPUs (Intel Xeon 6975P-C).", "Our DFT code, HSE06 single point with band energies (28 atoms, 12 k-points, bands at 4 k-points): 2.0 min on 16 vCPUs (AMD EPYC).", "Our DFT code, r²SCAN single point with band energies (28 atoms, 48 k-points, bands at 4 k-points): 22 s on 4 vCPUs (Intel Xeon 6975P-C).", "Our DFT code, r²SCAN DFPT Γ-point phonons, permittivity and Born charges with their ground state (28 atoms, 24 k-points, further k-points of its own for the field's response): 56 s on 16 vCPUs (AMD EPYC).", "pydefect, finite-size charge corrections, 37 runs: 2 to 6 s each on 4 vCPUs, summing to 97 s.", "Its runs, timed or not, include those on the perfect crystal, and the semilocal search for the defect's structures."]}}